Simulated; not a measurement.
{"formula": "BaCaCdAs2", "space_group": "Cmc2_1", "property": "refractive index and optical absorption", "method": {"name": "r²SCAN+rVV10 by independent particles, moved to HSE06's gap, without excitons, local fields, phonons or spin–orbit coupling", "program": "dft", "known_error": "In our tests on 54 crystals with direct gaps over 1.2 eV, it missed the refractive index measured below the gap by 3% on average, while Abbe numbers were about a quarter too high, and absorption near the edge was often only half the measured."}, "notes": ["The onsets share the error of HSE06's gap. In our tests on 150 semiconductors to which it gave 1 to 4 eV, HSE06 missed the measured gap by 0.3 eV on average, and was up to about 1 eV too narrow in ionic ones."], "caution": "Some of these results are doubtful; see the notes after them.", "values": {"refractive_index_at_long_wavelengths": 3.07, "electronic_permittivity": 9.41, "refractive_index_at_589_nm": 3.81, "refractive_index_at_589_nm_by_polarisation": {"along a": 3.83, "along b": 4.08, "along c": 3.53}, "birefringence_at_long_wavelengths": 0.122, "birefringence_at_589_nm": 0.55, "abbe_number": null, "onset_of_direct_absorption_at_1_per_μm_eV": 1.49, "onset_above_band_gap_eV": 0.17, "onset_of_direct_absorption_at_10_per_μm_eV": 2.28, "direct_absorption_at_589_nm_per_μm": 5.9, "efficiency_of_an_ideal_solar_cell_0.5_μm_thick_by_direct_absorption_percent": 27.5}, "structure": {"cell": {"a": 4.441, "b": 17.772, "c": 7.095}, "sites": [["Ba", "4a", 0, 0.1981, 0], ["Ca", "4a", 0, 0.026, 0.3092], ["Cd", "4a", 0, 0.4051, 0.1398], ["As", "4a", 0, 0.1673, 0.5283], ["As", "4a", 0, 0.4442, 0.5208]], "relaxed_in": "r²SCAN+rVV10", "starting_structure": "a calculated one, made by putting other elements into a structure from the Materials Project or the Crystallography Open Database and relaxing it with the learned potential PET-OMat"}, "ground_state": {"method": "r²SCAN+rVV10", "program": "dft", "energy_above_hull_meV_per_atom": 0, "magnetic_order": "none"}, "notes_on_the_results": {"notes": ["Every transition is moved up by 0.25 eV, which makes the least direct gap 1.38 eV, as in HSE06. The band gap in HSE06 is 1.32 eV, and without phonons nothing is absorbed between the two.", "The transition across r²SCAN+rVV10's least direct gap, at Γ, is allowed: its Kane energy 2|p|²/m is 3.14 eV, as a mean over polarisations (2.3 along a, 0.00 along b and 7.1 along c). That is summed over the 2 transitions within about 0.03 eV of the lowest.", "Some polarisation reaches 1 per μm at 1.41 eV, and at 1.85 eV all of them do, a spread of 0.44 eV. By axis, it is first reached at 1.85 eV along a, 1.66 eV along b and 1.41 eV along c.", "Up to 8 eV, the mean ε₂, smoothed by 0.1 eV, has peaks of 13 at 2.9 eV and 13 at 4.0 eV.", "Light of 589 nm lies above the direct gap, so the index there is the real part of a complex one, which we haven't tested and which can change fast with the wavelength. The mean index rises by 0.5320 from 656 to 486 nm, for an Abbe number of 5.3, which doesn't count, since the crystal absorbs at or near those wavelengths.", "Sunlight (AM1.5G) offers 35.4 mA/cm² above the band gap of 1.32 eV, of which a film 500 nm thick on a mirror, with no reflection at its front, absorbs 29.3 by direct transitions. With only the radiative loss of a perfect absorber with that gap, a film's efficiency would be 27.5%.", "Spin–orbit coupling, which is left out, narrows the band gap by 0.07 eV, and may move the onsets by as much.", "The remaining notes are on the crystal's structure and ground state.", "At its size, the gap in r²SCAN+rVV10 is typically 20 to 40% too narrow, by our tests, and can be under half the real one."]}, "run_times": {"this_property": ["HSE06 single point with band energies (10 atoms, 48 k-points, bands at 1 k-point): 36 s on 16 vCPUs (Intel Xeon).", "r²SCAN+rVV10 single point with independent-particle optics (10 atoms, 60 k-points, 30-point k-mesh for the optics, 141 bands, k·p interpolation between the k-points): 1.7 min on 4 vCPUs (Intel Xeon).", "r²SCAN+rVV10 single point with independent-particle optics (10 atoms, 60 k-points, 1 k-point for the optics, 36 empty bands): 55 s on 4 vCPUs (Intel Xeon).", "Together these used 20 vCPU-minutes."]}}